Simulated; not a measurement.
{"formula": "CrMnIrAl", "space_group": "F-43m", "property": "relaxed structure and formation energy", "method": {"name": "r²SCAN", "program": "dft", "known_error": "On magnetic metals in our tests, it missed measured formation enthalpies by 0.08 eV per atom and volumes by 2% on average. Its competing phases and elements may have used any of our builds. Put on one zero, their energies agreed within 0.13 meV per atom in nine of ten, but about one magnetic run in fifty ended in another state."}, "notes": ["A learned potential took the relaxation's first steps, and DFT finished it. No distortion of lower symmetry was looked for, except any that an order of spins or orbitals brings, so the crystal may be unstable against one.", "The values with spin–orbit coupling rest on a further run, with no atom moved and the spins started along c. All the others leave it out.", "The hull is built from a list of measured and predicted phases of these elements, in the same method. Most of those were relaxed by a learned potential and then loosely by DFT, which in a few left the potential's cell as it was.", "In our tests the cohesive energies of 22 transition metals missed by 0.4 eV per atom on average, and a compound carries its elements' errors in proportion.", "The states at the Fermi level are averaged over about 0.1 eV.", "Our list of phases has no other structure of this formula, so none was compared.", "r²SCAN puts the magnetic metals Cr, Fe and Co too low in energy beside many of their compounds, so one that has been made can seem unstable, most of all where that element is among its competing phases. In our tests, the formation energies of CoSb, Co₂P, Zr₂Co, HfCo₂, FeGe, FeSi and Cr₃Si lay about 0.1 to 0.2 eV per atom above measured ones, but those of Pt's alloys with Cr or Fe (CrPt₃, FePt, FePt₃ and Fe₃Pt) lay about as far below.", "r²SCAN can give a metal moments that are too large, or that the real one lacks, and can choose the wrong order."], "values": {"formation_energy_eV_per_atom": -0.555, "energy_above_hull_meV_per_atom": 0, "cohesive_energy_eV_per_atom": 4.91, "band_gap_eV": 0.0, "states_at_fermi_level_per_eV_per_atom": 0.42, "unenhanced_sommerfeld_coefficient_mJ_per_K2_per_mol_of_atoms": 1.0, "density_g_per_cm3": 9.87, "volume_Å3_per_atom": 13.72, "magnetic_order": "ferrimagnetic", "kind_of_order_is_decided_in_this_method": true, "net_moment_μB_per_formula_unit": 1.01, "formation_energy_with_spin_orbit_eV_per_atom": -0.549, "band_gap_with_spin_orbit_eV": 0.0, "states_at_fermi_level_with_spin_orbit_per_eV_per_atom": 0.42, "dimensions_of_bonding": 3, "is_polar": false, "nearest_neighbours_Å": {"Cr–Al": 2.61, "Cr–Mn": 2.61, "Mn–Ir": 2.61}, "neighbours": {"Cr": "4 Mn at 2.61 Å, 4 Al at 2.61 Å and 6 Ir at 3.02 Å", "Mn": "4 Cr at 2.61 Å, 4 Ir at 2.61 Å and 6 Al at 3.02 Å", "Ir": "4 Mn at 2.61 Å, 4 Al at 2.61 Å and 6 Cr at 3.02 Å", "Al": "4 Cr at 2.61 Å, 4 Ir at 2.61 Å and 6 Mn at 3.02 Å"}, "lowest_mixture_of_other_formulas": [{"formula": "CrMn2Ir", "space_group": "Fm-3m", "share_of_atoms": 0.4, "formation_energy_eV_per_atom": -0.352, "structure_is_by_analogy": true}, {"formula": "MnIr2Al4", "space_group": "R-3m", "share_of_atoms": 0.35, "formation_energy_eV_per_atom": -0.848, "structure_is_from": "Alexandria"}, {"formula": "Cr", "share_of_atoms": 0.15}, {"formula": "IrAl", "space_group": "Pm-3m", "share_of_atoms": 0.1, "formation_energy_eV_per_atom": -1.037, "structure_is_from": "the Materials Project"}], "energy_above_that_mixture_meV_per_atom": -13}, "structure": {"cell": {"a": 6.033}, "sites": [["Cr", "4a", 0, 0, 0], ["Mn", "4c", 0.25, 0.25, 0.25], ["Ir", "4b", 0.5, 0.5, 0.5], ["Al", "4d", 0.75, 0.75, 0.75]], "relaxed_in": "r²SCAN", "before_relaxation": {"source": "a calculated one from the Open Quantum Materials Database", "space_group": "F-43m", "cell": {"a": 5.998}, "sites": [["Cr", "4a", 0, 0, 0], ["Mn", "4c", 0.25, 0.25, 0.25], ["Ir", "4b", 0.5, 0.5, 0.5], ["Al", "4d", 0.75, 0.75, 0.75]]}}, "notes_on_the_results": {"notes": ["The formation energy is relative to antiferromagnetic bcc Cr, antiferromagnetic δ-Mn (lower in r²SCAN than its usual form), fcc Ir and fcc Al."]}, "run_times": {"relaxation_and_ground_state": ["The learned potential PET-OMat, first guess at the structure, which DFT may not use (4 atoms): 6 s on 4 vCPUs (Intel Xeon).", "r²SCAN single point, 8 runs (spin-polarised): from 6 s (4 atoms, 6×6×6 k-mesh) to 21 s (16 atoms, 256 k-points, light settings) on 4 vCPUs (AMD EPYC), summing to 89 s.", "r²SCAN single point (16 atoms, 256 k-points, spin-polarised, light settings): 9 s on 16 vCPUs (AMD EPYC).", "r²SCAN relaxation, 2 runs (4 atoms, 9×9×9 k-mesh, spin-polarised, 5 steps): 11 to 12 s each on 4 vCPUs (AMD EPYC).", "r²SCAN relaxation, 3 runs (spin-polarised): from 10 s (4 atoms, 16×16×16 k-mesh, 4 steps) to 12 s (8 atoms, 392 k-points, 6 steps) on 16 vCPUs (AMD EPYC), summing to 33 s.", "r²SCAN single point with band energies, 3 runs (4 atoms, 16×16×16 k-mesh, spin-polarised): from 11 s (bands at 5 k-points) to 18 s (bands at 145 k-points) on 4 vCPUs (AMD EPYC), summing to 42 s.", "r²SCAN single point with density of states (4 atoms, 14×14×14 k-mesh, spin-polarised): 15 s on 4 vCPUs (AMD EPYC).", "r²SCAN+SOC single point with density of states (4 atoms, 14×14×14 k-mesh): 23 s on 16 vCPUs (AMD EPYC).", "Together these used 29 vCPU-minutes."]}}